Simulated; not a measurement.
{"formula": "Ti6NbNi5", "space_group": "Cmmm", "property": "electric field gradients and quadrupole couplings", "method": {"name": "r²SCAN", "program": "our DFT code", "known_error": "In our tests on 74 crystals, none a known magnet or with a U, 83 quadrupole couplings lay typically 10% from the measured ones, but small ones can be far off, and in four salts with nearly degenerate d orbitals Fe's Mössbauer splittings were mostly 1.6 to 3 times too large."}, "notes": ["The gradients are for atoms at rest. Vzz is the tensor's principal value of largest size. A coupling is the size of eQVzz/h, for the isotope's tabulated quadrupole moment Q (Stone, IAEA, INDC(NDS)-0833, 2021). A site's number counts its element's sites in the structure's order.", "The gradients are those of the magnetic state, whose order, uneven filling of the orbitals or slight distortion can give a site a gradient or an asymmetry that the structure's symmetry forbids. Where it makes a site's atoms differ, the largest is given. An NQR line leaves out the hyperfine field of that order, which would split it."], "caution": "Some of these results are doubtful; see the notes after them.", "structure": {"cell": {"a": 4.287, "b": 12.775, "c": 6.107}, "sites": [["Ti", "4k", 0, 0, 0.258], ["Ti", "8n", 0, 0.3309, 0.254], ["Nb", "2b", 0.5, 0, 0], ["Ni", "2c", 0.5, 0, 0.5], ["Ni", "4i", 0, 0.1714, 0], ["Ni", "4j", 0, 0.1677, 0.5]], "relaxed_in": "r²SCAN", "starting_structure": "a calculated one from the Alexandria database"}, "values": {"sites": {"Ti1": {"Vzz_1e21_V_per_m2": -0.84, "asymmetry": 0.37, "isotope": "49Ti", "quadrupole_coupling_size_MHz": 5.04, "highest_NQR_line_MHz": 1.06}, "Ti2": {"Vzz_1e21_V_per_m2": 0.31, "asymmetry": 0.89, "isotope": "49Ti", "quadrupole_coupling_size_MHz": 1.84, "highest_NQR_line_MHz": 0.36}, "Nb": {"Vzz_1e21_V_per_m2": 1.45, "asymmetry": 0.52, "Vzz_axis": "along a", "isotope": "93Nb", "quadrupole_coupling_size_MHz": 11.3, "highest_NQR_line_MHz": 1.83}, "Ni1": {"Vzz_1e21_V_per_m2": -1.0, "asymmetry": 0.51, "isotope": "61Ni", "quadrupole_coupling_size_MHz": 3.9, "highest_NQR_line_MHz": 2.03}, "Ni2": {"Vzz_1e21_V_per_m2": -0.48, "asymmetry": 0.24, "isotope": "61Ni", "quadrupole_coupling_size_MHz": 1.87, "highest_NQR_line_MHz": 0.946}, "Ni3": {"Vzz_1e21_V_per_m2": -0.63, "asymmetry": 0.69, "isotope": "61Ni", "quadrupole_coupling_size_MHz": 2.49, "highest_NQR_line_MHz": 1.34}}}, "ground_state": {"method": "r²SCAN", "program": "our DFT code", "energy_above_hull_meV_per_atom": 73, "magnetic_order": "antiferromagnetic"}, "notes_on_the_results": {"notes": ["By Löwdin's projections, Nb's d orbitals hold 4.94 electrons, and dxy + dx²−y² − (dxz + dyz)/2 − dz² is +0.03, with z along the axis of Vzz. These counts move charge from anions to cations, so they compare only between sites with like neighbours, and to about 0.03 electron. A positive imbalance makes Vzz more positive, but uneven p orbitals, which aren't counted, often outweigh it.", "The gradient at Ni1, Ni2 and Ni3 is less sure than the known error says. In our repeats of gradients over 0.3 × 10²¹ V/m² that passed our other checks, our DFT code's and VASP's sizes differed by over a quarter at 17 of 48 sites of Ni and 12 of 44 of Ir, against 4% of all others.", "At Ti1, Ti2, Ni1, Ni2 and Ni3, a coarser mesh of k-points may change the gradient by up to a quarter, or by 0.04 × 10²¹ V/m² where it is small.", "Where the asymmetry is near 1, Vzz's sign and axis say little.", "The remaining notes are on the crystal's structure and ground state.", "DFT often gives a metal weak moments that the real one lacks, so this one's may not be real."]}, "run_times": {"this_property": ["Our DFT code, r²SCAN single point with electric field gradients, 2 runs (24 atoms, spin-polarised): 58 s (270 k-points) and 1.7 min (576 k-points) on 16 vCPUs (AMD EPYC).", "Our DFT code, r²SCAN single point (24 atoms, 270 k-points, spin-polarised): 2.1 min on 16 vCPUs (Intel Xeon).", "Together these used 77 vCPU-minutes."]}}